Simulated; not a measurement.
{"material": "amorphous Ti₀.₉Y₀.₁O₁.₁₉N₀.₅₁ on SiGe₃", "family": "amorphous insulators on silicon, germanium and other cubic channels", "design": {"channel": "SiGe3", "host": "Ti", "guest": "Y", "share": 0.1, "nitrogen": 0.3}, "what": "one periodic stack of amorphous Ti₀.₉Y₀.₁O₁.₁₉N₀.₅₁ and SiGe₃(001), with two interfaces", "formula": "Ti44Y5Ge64N29O68Si24", "method": "A stack is periodic, with two abrupt interfaces on SiGe₃(001), and has no native oxide, interlayer, hydrogen or fixed charge. The insulator has just enough extra anions to take the electrons of the faces' cut bonds. The channel is an unstrained, ordered cell of eight atoms, and not a random alloy. The insulator was melted and quenched between the faces by the learned potential PET-MAD, with every mass set to 25 u, under restraints that keep the channel whole, its back bonds free of anions, the anions apart and the film unpolarised. Then r²SCAN relaxed it for up to about eight steps at one k-point, with the channel's inner planes held, and lined up the two sides by the potentials at their atoms. The insulator's edges are medians over 6 cells of the glass alone, which PET-MAD quenched and r²SCAN relaxed. They are from PBE0 with 1/ε∞ of exact exchange, in one snapshot of PET-MAD's zero-point and 300 K vibrations. The channel's edges are HSE06's at r²SCAN's lattice, with the valence edge raised as spin–orbit coupling raises r²SCAN's. The code is our DFT code, but for the channel's lattice and spin–orbit shift and the glass's ε∞, which are VASP's.", "check_against_measurements": {"summary": "This method failed its check, against internal photoemission from one group on 12 channels and photoemission from seven groups on silicon. Between channels, a change in the insulator's conduction edge over the channel's valence edge was 0.68 eV off (root mean square), where 0.5 was allowed and predicting no change gives 0.70. A change of insulator was 0.69 eV off for electrons, against 0.64, and 0.87 for holes, against 0.92. Without silica, both were about twice as far off as predicting no change. Against internal photoemission, the conduction edges of insulators other than silica lay 0.5 eV too low on silicon, on average, and 0.5 eV too high on germanium. Barriers for holes were 0.7 eV too high on average, and Al₂O₃'s and HfO₂'s on silicon 0.9 to 2.3 eV too high. Nine of the alloy channels weren't compared, SiGe among them. The channel's gap, which the barrier for electrons subtracts, is unchecked, as are the density, the permittivity and the bonds.", "properties": {}}, "caveats": ["The potential feels no long-range field, and it sets where the ions near the interface end up, and so the interface's dipole. Melting eight pairs again in r²SCAN moved their mean barriers by up to 0.7 eV, and the standard errors leave that out.", "A stack has a gap if r²SCAN gives it over 0.3 eV at its one k-point. The others are averaged in, and the mean is unsound if they are the majority.", "By our own rule, a cell is partly crystallised if its cations' strongest Bragg peak is over half a perfect crystal's. Glassy ones have 0.15 to 0.4 of it, and some lie between.", "The hybrid's gaps of these glasses can miss those of real films by about 2 eV either way. Silica's is 9.9 eV against a measured 8.9 (Afanas'ev and Stesmans, 2000)."], "this_stack": {"electron_barrier_ev": 0.582, "hole_barrier_ev": 1.728, "r2scan_gap_at_one_k_point_ev": 0.66}, "mean_of_all_stacks": {"electron_barrier_ev": 0.331, "hole_barrier_ev": 1.98, "percent_with_a_gap": 70.0}, "partly_crystallised": false, "strongest_bragg_peak_of_the_cations": 0.259, "mean_atom_of_the_channel_faces": {"bonds_to_insulator_anions": 1.938, "bonds_to_insulator_cations": 0.062, "bonds_along_the_face": 0.0, "share_with_under_four_bonds": 0.062}, "largest_force_left_ev_angstrom": 0.107, "quench_ps": 14.4, "structure_from_learned_potential": {"lattice_angstrom": [[11.229, 0.0, 0.0], [0.0, 11.229, 0.0], [0.0, 0.0, 30.89]], "sites_fractional": [["Ge", 0.025, 0.0296, 0.4561], ["Ge", 0.2229, 0.2336, 0.4486], ["Ge", 0.9779, 0.4762, 0.4538], ["Ge", 0.2784, 0.7702, 0.4568], ["Ge", 0.4855, 0.9891, 0.4541], ["Ge", 0.775, 0.2768, 0.4566], ["Ge", 0.5383, 0.5282, 0.4586], ["Ge", 0.7341, 0.7524, 0.4559], ["Ge", 0.3715, 0.1239, 0.4073], ["Ge", 0.3798, 0.6202, 0.4116], ["Ge", 0.874, 0.128, 0.4101], ["Ge", 0.8716, 0.6278, 0.4113], ["Si", 0.1181, 0.3766, 0.4054], ["Si", 0.1313, 0.8807, 0.4121], ["Si", 0.6364, 0.3848, 0.4103], ["Si", 0.6268, 0.8825, 0.4079], ["Si", 0.249, 0.9973, 0.3637], ["Si", 0.2494, 0.5004, 0.3652], ["Si", 0.7508, 0.0031, 0.3647], ["Si", 0.7521, 0.5042, 0.3639], ["Ge", 0.9981, 0.2489, 0.3625], ["Ge", 0.0039, 0.7535, 0.367], ["Ge", 0.5049, 0.2563, 0.3663], ["Ge", 0.502, 0.7514, 0.3648], ["Ge", 0.1264, 0.1236, 0.3181], ["Ge", 0.3736, 0.3764, 0.3181], ["Ge", 0.1264, 0.6236, 0.3181], ["Ge", 0.3736, 0.8764, 0.3181], ["Ge", 0.6264, 0.1236, 0.3181], ["Ge", 0.8736, 0.3764, 0.3181], ["Ge", 0.6264, 0.6236, 0.3181], ["Ge", 0.8736, 0.8764, 0.3181], ["Ge", 0.0014, 0.9986, 0.2716], ["Ge", 0.2486, 0.2514, 0.2716], ["Ge", 0.0014, 0.4986, 0.2716], ["Ge", 0.2486, 0.7514, 0.2716], ["Ge", 0.5014, 0.9986, 0.2716], ["Ge", 0.7486, 0.2514, 0.2716], ["Ge", 0.5014, 0.4986, 0.2716], ["Ge", 0.7486, 0.7514, 0.2716], ["Ge", 0.3736, 0.1236, 0.2262], ["Ge", 0.3736, 0.6236, 0.2262], ["Ge", 0.8736, 0.1236, 0.2262], ["Ge", 0.8736, 0.6236, 0.2262], ["Si", 0.1264, 0.3764, 0.2262], ["Si", 0.1264, 0.8764, 0.2262], ["Si", 0.6264, 0.3764, 0.2262], ["Si", 0.6264, 0.8764, 0.2262], ["Si", 0.2486, 0.9986, 0.1818], ["Si", 0.2486, 0.4986, 0.1818], ["Si", 0.7486, 0.9986, 0.1818], ["Si", 0.7486, 0.4986, 0.1818], ["Ge", 0.0014, 0.2514, 0.1818], ["Ge", 0.0014, 0.7514, 0.1818], ["Ge", 0.5014, 0.2514, 0.1818], ["Ge", 0.5014, 0.7514, 0.1818], ["Ge", 0.1264, 0.1236, 0.1363], ["Ge", 0.3736, 0.3764, 0.1363], ["Ge", 0.1264, 0.6236, 0.1363], ["Ge", 0.3736, 0.8764, 0.1363], ["Ge", 0.6264, 0.1236, 0.1363], ["Ge", 0.8736, 0.3764, 0.1363], ["Ge", 0.6264, 0.6236, 0.1363], ["Ge", 0.8736, 0.8764, 0.1363], ["Ge", 0.0002, 0.9971, 0.0885], ["Ge", 0.246, 0.2578, 0.0892], ["Ge", 0.9981, 0.4974, 0.0876], ["Ge", 0.2454, 0.7563, 0.0893], ["Ge", 0.4965, 1.0, 0.0893], ["Ge", 0.7542, 0.2505, 0.0894], ["Ge", 0.4936, 0.5018, 0.0896], ["Ge", 0.7471, 0.754, 0.0887], ["Ge", 0.3665, 0.1273, 0.0454], ["Ge", 0.3574, 0.6225, 0.044], ["Ge", 0.8758, 0.1218, 0.0413], ["Ge", 0.8654, 0.6207, 0.043], ["Si", 0.126, 0.3789, 0.0405], ["Si", 0.1253, 0.8795, 0.0418], ["Si", 0.6281, 0.3796, 0.0486], ["Si", 0.6192, 0.8774, 0.0436], ["Si", 0.2339, 0.0221, 0.9987], ["Si", 0.2161, 0.5273, 0.9943], ["Si", 0.7197, 0.0228, 0.001], ["Si", 0.7163, 0.517, 0.0007], ["Ge", 0.0304, 0.2231, 0.9965], ["Ge", 0.013, 0.7283, 0.9998], ["Ge", 0.5208, 0.2371, 0.0055], ["Ge", 0.5024, 0.7323, 0.0006], ["O", 0.2455, 0.6917, 0.5048], ["Ti", 0.8834, 0.3401, 0.5483], ["Ti", 0.6463, 0.242, 0.7305], ["O", 0.7702, 0.7318, 0.6718], ["Ti", 0.3772, 0.3775, 0.5307], ["O", 0.0142, 0.6588, 0.664], ["N", 0.0543, 0.7745, 0.7445], ["O", 0.7733, 0.2598, 0.6921], ["O", 0.4437, 0.4807, 0.7825], ["O", 0.2008, 0.1435, 0.8047], ["O", 0.5466, 0.5363, 0.9055], ["N", 0.186, 0.9998, 0.7287], ["N", 0.908, 0.5827, 0.8915], ["Y", 0.2074, 0.6495, 0.6908], ["Ti", 0.1162, 0.6982, 0.7942], ["N", 0.7665, 0.8216, 0.5086], ["Ti", 0.431, 0.4254, 0.9247], ["O", 0.3092, 0.3268, 0.4829], ["Ti", 0.3369, 0.1687, 0.6028], ["O", 0.9327, 0.9038, 0.6917], ["O", 0.7178, 0.2033, 0.5007], ["O", 0.4891, 0.3002, 0.9547], ["Ti", 0.7956, 0.519, 0.7843], ["O", 0.4482, 0.8331, 0.8695], ["O", 0.786, 0.4797, 0.6515], ["O", 0.4717, 0.0481, 0.5932], ["O", 0.7726, 0.9674, 0.9564], ["N", 0.6972, 0.4474, 0.8381], ["Ti", 0.8182, 0.8471, 0.9216], ["O", 0.4977, 0.6333, 0.5662], ["Ti", 0.3354, 0.8694, 0.9138], ["N", 0.3429, 0.3045, 0.6392], ["N", 0.3873, 0.9775, 0.7879], ["N", 0.1386, 0.1174, 0.9718], ["N", 0.8783, 0.3801, 0.4849], ["O", 0.6942, 0.7506, 0.9156], ["O", 0.3248, 0.9584, 0.9659], ["Ti", 0.3076, 0.9149, 0.6916], ["Ti", 0.1033, 0.1126, 0.5456], ["Ti", 0.7235, 0.856, 0.7936], ["O", 0.8568, 0.9244, 0.7759], ["Ti", 0.0237, 0.9411, 0.7417], ["O", 0.6632, 0.2216, 0.7879], ["Ti", 0.5326, 0.0383, 0.6558], ["N", 0.2624, 0.0109, 0.8784], ["O", 0.1554, 0.5437, 0.8826], ["Ti", 0.8254, 0.9565, 0.6329], ["N", 0.3556, 0.488, 0.7029], ["O", 0.0262, 0.311, 0.6597], ["N", 0.9914, 0.4441, 0.5778], ["O", 0.7604, 0.455, 0.957], ["N", 0.1977, 0.5798, 0.7633], ["Ti", 0.5303, 0.4867, 0.8411], ["Ti", 0.1099, 0.3725, 0.613], ["Ti", 0.6105, 0.7984, 0.6895], ["O", 0.2156, 0.3713, 0.8096], ["N", 0.8722, 0.3358, 0.8795], ["O", 0.301, 0.4714, 0.9574], ["O", 0.6061, 0.1852, 0.6347], ["O", 0.0606, 0.5491, 0.4945], ["O", 0.5181, 0.647, 0.8356], ["Ti", 0.7875, 0.4649, 0.8965], ["Ti", 0.5399, 0.7146, 0.8976], ["O", 0.2405, 0.801, 0.8118], ["O", 0.1876, 0.4897, 0.6407], ["O", 0.9506, 0.7831, 0.9483], ["Ti", 0.4335, 0.7588, 0.6036], ["Ti", 0.3714, 0.4767, 0.6421], ["O", 0.623, 0.9661, 0.8147], ["O", 0.7595, 0.6898, 0.8088], ["O", 0.5181, 0.4511, 0.5114], ["N", 0.3084, 0.8403, 0.5766], ["Ti", 0.5157, 0.0782, 0.7872], ["O", 0.9992, 0.1435, 0.7347], ["O", 0.9653, 0.2009, 0.5529], ["O", 0.3783, 0.8835, 0.48], ["O", 0.9101, 0.0937, 0.6456], ["N", 0.6119, 0.66, 0.4792], ["O", 0.8341, 0.8681, 0.8609], ["O", 0.0439, 0.7539, 0.8538], ["Y", 0.0442, 0.4171, 0.8488], ["Ti", 0.3029, 0.265, 0.8421], ["Ti", 0.1466, 0.1033, 0.9059], ["O", 0.006, 0.0355, 0.8895], ["Y", 0.6297, 0.1503, 0.5583], ["O", 0.977, 0.5844, 0.8072], ["O", 0.2097, 0.7764, 0.9146], ["Ti", 0.3905, 0.2359, 0.6913], ["O", 0.1962, 0.8398, 0.657], ["O", 0.1774, 0.2285, 0.5853], ["O", 0.6251, 0.1252, 0.9887], ["Ti", 0.241, 0.9756, 0.8177], ["N", 0.6857, 0.4669, 0.7445], ["O", 0.335, 0.7865, 0.7247], ["N", 0.5722, 0.6305, 0.6964], ["N", 0.1274, 0.1383, 0.4812], ["N", 0.5425, 0.4482, 0.6228], ["Ti", 0.1579, 0.5901, 0.537], ["O", 0.8894, 0.3744, 0.7921], ["O", 0.169, 0.2531, 0.883], ["O", 0.2842, 0.0692, 0.5477], ["N", 0.3601, 0.0852, 0.6633], ["O", 0.6143, 0.823, 0.7487], ["Ti", 0.0905, 0.6624, 0.9089], ["O", 0.9811, 0.98, 0.5088], ["Ti", 0.2867, 0.4475, 0.7601], ["O", 0.6856, 0.9524, 0.6668], ["O", 0.4322, 0.1971, 0.8154], ["O", 0.0626, 0.9676, 0.8037], ["Ti", 0.8627, 0.9114, 0.5454], ["O", 0.0864, 0.6953, 0.5754], ["Ti", 0.9324, 0.9979, 0.8382], ["N", 0.727, 0.612, 0.5667], ["Ti", 0.9281, 0.2061, 0.6842], ["O", 0.5338, 0.3388, 0.702], ["Ti", 0.7357, 0.5708, 0.6952], ["O", 0.8964, 0.8287, 0.5986], ["O", 0.2645, 0.275, 0.7298], ["Ti", 0.6068, 0.4989, 0.5689], ["N", 0.7712, 0.0101, 0.5791], ["O", 0.6133, 0.6154, 0.9939], ["Ti", 0.1542, 0.8384, 0.5981], ["Ti", 0.1625, 0.1523, 0.7482], ["O", 0.4376, 0.2573, 0.5612], ["N", 0.5376, 0.1149, 0.722], ["Ti", 0.7941, 0.2873, 0.8276], ["O", 0.0916, 0.9786, 0.5824], ["N", 0.7252, 0.3458, 0.5784], ["Ti", 0.6363, 0.7275, 0.538], ["N", 0.1076, 0.6159, 0.9733], ["N", 0.4526, 0.7577, 0.9457], ["Y", 0.8995, 0.6161, 0.6046], ["Y", 0.4283, 0.7851, 0.7921], ["Ti", 0.6716, 0.3435, 0.6356], ["O", 0.8592, 0.1319, 0.8275], ["O", 0.3498, 0.6455, 0.6351], ["Ti", 0.8977, 0.6864, 0.8463], ["N", 0.4747, 0.8653, 0.6587], ["O", 0.2654, 0.4722, 0.5577], ["O", 0.8587, 0.6122, 0.7348], ["N", 0.4076, 0.3826, 0.8684], ["Ti", 0.9307, 0.7385, 0.7023], ["Ti", 0.4045, 0.9601, 0.5461], ["O", 0.542, 0.8481, 0.5648], ["O", 0.5202, 0.0404, 0.5067], ["Ti", 0.5177, 0.497, 0.7266]]}, "structure_after_r2scan": {"lattice_angstrom": [[11.229, 0.0, 0.0], [0.0, 11.229, 0.0], [0.0, 0.0, 30.89]], "sites_fractional": [["Ge", 0.0306, 0.026, 0.4551], ["Ge", 0.2264, 0.2274, 0.4471], ["Ge", 0.9796, 0.4702, 0.4531], ["Ge", 0.2808, 0.7661, 0.4544], ["Ge", 0.488, 0.9828, 0.4525], ["Ge", 0.7781, 0.2711, 0.4552], ["Ge", 0.5411, 0.5238, 0.4566], ["Ge", 0.7374, 0.7462, 0.4541], ["Ge", 0.375, 0.1197, 0.4066], ["Ge", 0.3813, 0.6157, 0.411], ["Ge", 0.8781, 0.1241, 0.4099], ["Ge", 0.8744, 0.6224, 0.4109], ["Si", 0.1206, 0.3724, 0.4057], ["Si", 0.1329, 0.8773, 0.4116], ["Si", 0.6401, 0.3813, 0.4099], ["Si", 0.6307, 0.8784, 0.4075], ["Si", 0.2496, 0.9961, 0.363], ["Si", 0.2489, 0.4986, 0.3645], ["Si", 0.7517, 0.0024, 0.3639], ["Si", 0.7522, 0.5031, 0.3631], ["Ge", 0.9987, 0.2482, 0.3619], ["Ge", 0.0038, 0.7519, 0.3661], ["Ge", 0.506, 0.2556, 0.3655], ["Ge", 0.5025, 0.7499, 0.3643], ["Ge", 0.1264, 0.1236, 0.3181], ["Ge", 0.3736, 0.3764, 0.3181], ["Ge", 0.1264, 0.6236, 0.3181], ["Ge", 0.3736, 0.8764, 0.3181], ["Ge", 0.6264, 0.1236, 0.3181], ["Ge", 0.8736, 0.3764, 0.3181], ["Ge", 0.6264, 0.6236, 0.3181], ["Ge", 0.8736, 0.8764, 0.3181], ["Ge", 0.0014, 0.9986, 0.2716], ["Ge", 0.2486, 0.2514, 0.2716], ["Ge", 0.0014, 0.4986, 0.2716], ["Ge", 0.2486, 0.7514, 0.2716], ["Ge", 0.5014, 0.9986, 0.2716], ["Ge", 0.7486, 0.2514, 0.2716], ["Ge", 0.5014, 0.4986, 0.2716], ["Ge", 0.7486, 0.7514, 0.2716], ["Ge", 0.3736, 0.1236, 0.2262], ["Ge", 0.3736, 0.6236, 0.2262], ["Ge", 0.8736, 0.1236, 0.2262], ["Ge", 0.8736, 0.6236, 0.2262], ["Si", 0.1264, 0.3764, 0.2262], ["Si", 0.1264, 0.8764, 0.2262], ["Si", 0.6264, 0.3764, 0.2262], ["Si", 0.6264, 0.8764, 0.2262], ["Si", 0.2486, 0.9986, 0.1818], ["Si", 0.2486, 0.4986, 0.1818], ["Si", 0.7486, 0.9986, 0.1818], ["Si", 0.7486, 0.4986, 0.1818], ["Ge", 0.0014, 0.2514, 0.1818], ["Ge", 0.0014, 0.7514, 0.1818], ["Ge", 0.5014, 0.2514, 0.1818], ["Ge", 0.5014, 0.7514, 0.1818], ["Ge", 0.1264, 0.1236, 0.1363], ["Ge", 0.3736, 0.3764, 0.1363], ["Ge", 0.1264, 0.6236, 0.1363], ["Ge", 0.3736, 0.8764, 0.1363], ["Ge", 0.6264, 0.1236, 0.1363], ["Ge", 0.8736, 0.3764, 0.1363], ["Ge", 0.6264, 0.6236, 0.1363], ["Ge", 0.8736, 0.8764, 0.1363], ["Ge", 0.0014, 0.9963, 0.0885], ["Ge", 0.2493, 0.2526, 0.0891], ["Ge", 0.9976, 0.4993, 0.0891], ["Ge", 0.2477, 0.7541, 0.0892], ["Ge", 0.4981, 0.999, 0.0895], ["Ge", 0.7511, 0.2515, 0.0903], ["Ge", 0.4945, 0.5008, 0.0894], ["Ge", 0.7496, 0.7518, 0.0889], ["Ge", 0.3693, 0.1224, 0.043], ["Ge", 0.3619, 0.6225, 0.0424], ["Ge", 0.866, 0.1187, 0.0427], ["Ge", 0.8665, 0.6184, 0.0422], ["Si", 0.1284, 0.3839, 0.0432], ["Si", 0.126, 0.8759, 0.0415], ["Si", 0.6268, 0.3783, 0.0474], ["Si", 0.6221, 0.8752, 0.0442], ["Si", 0.2248, 0.0237, 0.9988], ["Si", 0.2196, 0.5235, 0.9949], ["Si", 0.7168, 0.0184, 0.9999], ["Si", 0.7175, 0.5143, 0.9999], ["Ge", 0.0328, 0.2186, 0.0078], ["Ge", 0.0167, 0.7238, 0.9997], ["Ge", 0.5219, 0.2361, 0.0038], ["Ge", 0.51, 0.7332, 0.0001], ["O", 0.2486, 0.6874, 0.5024], ["Ti", 0.8955, 0.3349, 0.5477], ["Ti", 0.6601, 0.2256, 0.7298], ["O", 0.7847, 0.7148, 0.6704], ["Ti", 0.3836, 0.3685, 0.5283], ["O", 0.0286, 0.6485, 0.6621], ["N", 0.0643, 0.7629, 0.7438], ["O", 0.7856, 0.2483, 0.6904], ["O", 0.4538, 0.4774, 0.783], ["O", 0.2111, 0.1325, 0.8021], ["O", 0.5327, 0.5358, 0.9053], ["N", 0.1967, 0.9848, 0.7295], ["N", 0.9249, 0.5743, 0.8915], ["Y", 0.2211, 0.6388, 0.6892], ["Ti", 0.1267, 0.686, 0.7927], ["N", 0.7731, 0.8124, 0.5072], ["Ti", 0.4251, 0.4178, 0.9225], ["O", 0.3178, 0.3205, 0.4799], ["Ti", 0.3483, 0.1571, 0.6017], ["O", 0.9443, 0.8909, 0.6904], ["O", 0.71, 0.1921, 0.4959], ["O", 0.4916, 0.2962, 0.9523], ["Ti", 0.811, 0.5143, 0.7839], ["O", 0.4497, 0.8161, 0.8664], ["O", 0.7963, 0.4669, 0.6504], ["O", 0.48, 0.037, 0.5918], ["O", 0.7708, 0.9637, 0.9553], ["N", 0.7101, 0.4385, 0.8418], ["Ti", 0.8221, 0.8418, 0.9217], ["O", 0.5101, 0.6211, 0.5656], ["Ti", 0.3416, 0.8632, 0.9099], ["N", 0.3594, 0.2902, 0.6388], ["N", 0.4017, 0.9608, 0.7835], ["N", 0.1282, 0.1248, 0.977], ["N", 0.8835, 0.3705, 0.4845], ["O", 0.7036, 0.7402, 0.9118], ["O", 0.2864, 0.9809, 0.9536], ["Ti", 0.3171, 0.9061, 0.6914], ["Ti", 0.1132, 0.1033, 0.545], ["Ti", 0.7348, 0.846, 0.7919], ["O", 0.8657, 0.9162, 0.7737], ["Ti", 0.0287, 0.93, 0.7412], ["O", 0.6791, 0.2143, 0.7873], ["Ti", 0.5469, 0.0243, 0.6548], ["N", 0.278, 0.9957, 0.8716], ["O", 0.1709, 0.5313, 0.8816], ["Ti", 0.836, 0.949, 0.6308], ["N", 0.3688, 0.4762, 0.7029], ["O", 0.0406, 0.3011, 0.6593], ["N", 0.0016, 0.4375, 0.5774], ["O", 0.7645, 0.4496, 0.9569], ["N", 0.2077, 0.5673, 0.7619], ["Ti", 0.5421, 0.4808, 0.8412], ["Ti", 0.1198, 0.3616, 0.6117], ["Ti", 0.6238, 0.7833, 0.6877], ["O", 0.2257, 0.3575, 0.8088], ["N", 0.89, 0.325, 0.8797], ["O", 0.2987, 0.4614, 0.9577], ["O", 0.6168, 0.1725, 0.633], ["O", 0.0594, 0.5465, 0.4938], ["O", 0.5435, 0.6408, 0.8341], ["Ti", 0.8058, 0.453, 0.8972], ["Ti", 0.5449, 0.7092, 0.8972], ["O", 0.2517, 0.789, 0.8084], ["O", 0.2048, 0.4756, 0.6381], ["O", 0.9517, 0.7803, 0.9492], ["Ti", 0.4442, 0.7462, 0.6026], ["Ti", 0.3853, 0.464, 0.6426], ["O", 0.6358, 0.9546, 0.8149], ["O", 0.7784, 0.6825, 0.8077], ["O", 0.5236, 0.4434, 0.5092], ["N", 0.3175, 0.827, 0.5751], ["Ti", 0.5281, 0.0615, 0.7859], ["O", 0.0104, 0.1303, 0.7323], ["O", 0.9756, 0.1957, 0.5524], ["O", 0.3809, 0.8774, 0.4777], ["O", 0.9253, 0.0835, 0.6436], ["N", 0.6148, 0.6548, 0.4778], ["O", 0.8528, 0.8625, 0.8622], ["O", 0.0593, 0.7441, 0.8543], ["Y", 0.0552, 0.4108, 0.8461], ["Ti", 0.3165, 0.2484, 0.8407], ["Ti", 0.176, 0.0815, 0.9089], ["O", 0.0298, 0.0304, 0.8908], ["Y", 0.6357, 0.1412, 0.5558], ["O", 0.989, 0.5762, 0.8072], ["O", 0.2249, 0.7615, 0.9132], ["Ti", 0.405, 0.2224, 0.6906], ["O", 0.2075, 0.8319, 0.6559], ["O", 0.1892, 0.2195, 0.5844], ["O", 0.6235, 0.1213, 0.9873], ["Ti", 0.2524, 0.9627, 0.8119], ["N", 0.6971, 0.4619, 0.746], ["O", 0.3474, 0.7726, 0.7224], ["N", 0.5854, 0.6163, 0.6945], ["N", 0.1338, 0.1324, 0.4811], ["N", 0.5545, 0.4336, 0.6208], ["Ti", 0.1638, 0.5841, 0.5347], ["O", 0.901, 0.3666, 0.7923], ["O", 0.2032, 0.2305, 0.8864], ["O", 0.2911, 0.0574, 0.5476], ["N", 0.3729, 0.0707, 0.6635], ["O", 0.6263, 0.8118, 0.7471], ["Ti", 0.1038, 0.6481, 0.9081], ["O", 0.9861, 0.973, 0.5071], ["Ti", 0.2984, 0.4361, 0.7602], ["O", 0.6991, 0.9384, 0.6653], ["O", 0.4458, 0.1813, 0.8135], ["O", 0.0709, 0.9563, 0.8028], ["Ti", 0.8709, 0.9018, 0.5437], ["O", 0.0955, 0.687, 0.5746], ["Ti", 0.9514, 0.9926, 0.8408], ["N", 0.7376, 0.5996, 0.5646], ["Ti", 0.94, 0.1956, 0.6824], ["O", 0.5461, 0.3259, 0.7038], ["Ti", 0.7505, 0.5571, 0.6948], ["O", 0.9018, 0.8197, 0.5969], ["O", 0.2798, 0.2615, 0.7288], ["Ti", 0.6181, 0.4861, 0.5665], ["N", 0.7799, 0.0021, 0.5773], ["O", 0.6188, 0.6158, 0.9906], ["Ti", 0.1646, 0.8292, 0.597], ["Ti", 0.1743, 0.1409, 0.7456], ["O", 0.4441, 0.2479, 0.5591], ["N", 0.5559, 0.0974, 0.7207], ["Ti", 0.8066, 0.2784, 0.8277], ["O", 0.0961, 0.9667, 0.5802], ["N", 0.7351, 0.3337, 0.576], ["Ti", 0.6442, 0.7171, 0.5362], ["N", 0.1122, 0.6121, 0.9733], ["N", 0.4662, 0.7754, 0.9458], ["Y", 0.9081, 0.61, 0.6038], ["Y", 0.4389, 0.7669, 0.7896], ["Ti", 0.6839, 0.3305, 0.6332], ["O", 0.8752, 0.1245, 0.8285], ["O", 0.3629, 0.6325, 0.6342], ["Ti", 0.9126, 0.6808, 0.8473], ["N", 0.4904, 0.852, 0.6561], ["O", 0.2705, 0.4649, 0.5533], ["O", 0.8762, 0.596, 0.7335], ["N", 0.4171, 0.3719, 0.8657], ["Ti", 0.9439, 0.726, 0.7007], ["Ti", 0.4131, 0.9488, 0.545], ["O", 0.5477, 0.8363, 0.5622], ["O", 0.5238, 0.0304, 0.5054], ["Ti", 0.5316, 0.4864, 0.7273]]}, "definitions": "The barrier for holes is the channel's valence edge less the insulator's, and that for electrons is the insulator's conduction edge less the channel's. By our own rule, the glass's valence edge passes over one filled level for every 20 anions, which in oxides usually puts it 0.2 to 0.7 eV under the highest, and with nitrogen can put it further. Its conduction edge passes over up to as many empty levels that are spread over fewer than ten atoms.", "run_times": ["r²SCAN and HSE06 on the channel's crystal in our DFT code (8 atoms): 227 s on 16 vCPUs (AMD EPYC).", "melt, quench and vibrations of the glass with PET-MAD, 6 runs (108 atoms): 2,085 to 2,229 s each on 4 vCPUs (AMD EPYC).", "r²SCAN relaxation of the glass in our DFT code, 6 runs (108 atoms): 221 to 739 s each on 16 vCPUs (Intel Xeon).", "levels of the glass in our DFT code, once with HSE06 and twice with dielectric-dependent PBE0, 6 runs (108 atoms): 300 to 381 s each on 16 vCPUs (AMD EPYC, Intel Xeon).", "melt and quench of the insulator on the channel with PET-MAD, 10 runs (234 atoms): 623 to 1,504 s each on 16 vCPUs (AMD EPYC, Intel Xeon).", "r²SCAN relaxation of the stack in our DFT code, 10 runs (234 atoms): 295 to 646 s each on 16 vCPUs (Intel Xeon)."]}